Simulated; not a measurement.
{"formula": "La6ZnBi2", "space_group": "P-62m", "property": "magnetic moments under pressure", "method": {"name": "r²SCAN+rVV10, from cells of slightly less and more volume with the shape and atoms relaxed, at 0 K", "program": "dft", "known_error": "In our tests of r²SCAN on three strongly magnetic metals, the net moment's fall with pressure was within 12% of the measured one in two of them, but three times too small in YFe₂, and in 29 crystals whose d ln m/d ln V was 1 or more, another meta-GGA found no magnetic order in half, and typically differed by a factor of two in the rest."}, "notes": ["The values leave out spin–orbit coupling.", "The remaining notes are on the crystal's structure and ground state.", "r²SCAN+rVV10 can give a metal moments that are too large, or that the real one lacks, and can choose the wrong order."], "structure": {"cell": {"a": 8.767, "c": 4.536}, "sites": [["La", "3f", 0.4152, 0, 0], ["La", "3g", 0.7603, 0, 0.5], ["Zn", "1a", 0, 0, 0], ["Bi", "2d", "1/3", "2/3", 0.5]], "relaxed_in": "r²SCAN+rVV10", "starting_structure": "a calculated one from the Alexandria database"}, "values": {"log_moment_slope_with_log_volume": 0.55, "hydrostatic_bulk_modulus_GPa": 44.5}, "ground_state": {"method": "r²SCAN+rVV10", "program": "dft", "energy_above_hull_meV_per_atom": 18, "magnetic_order": "ferromagnetic"}, "notes_on_the_results": {"notes": ["With 2% less and more volume (steps of 0.02 in ln V), and the shape and atoms relaxed, in the same magnetic order, the pressure changes by +0.92 and −0.86 GPa, which is a bulk modulus of 44.5 GPa. Each 1% of volume changes a by 0.34% and c by 0.31%.", "The integral of the spin density's size, which is 0.70 μB per atom, changes by −1.25% when squeezed and by +0.94% when stretched, so d ln m/d ln V is 0.55. The net moment changes by −0.062 and +0.043 μB per formula unit."]}, "run_times": {"this_property": ["r²SCAN+rVV10 relaxation in a fixed cell, 7 runs (9 atoms, 396 k-points, spin-polarised): from 54 s (3 steps) to 92 s (2 steps) on 16 vCPUs (Intel Xeon), summing to 8.2 min."]}}